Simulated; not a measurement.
{"formula": "Co14IrPt", "space_group": "P4/mmm", "property": "Mössbauer parameters", "of": {"nucleus": "193Ir"}, "method": {"name": "r²SCAN", "program": "dft", "known_error": "These runs use the DFT code's usual PAW data, as the ground state did."}, "notes": ["The hyperfine field rests on the calculated magnetic order, leaves out its orbital and dipolar parts, which can be as large, and isn't given as a value. It has hardly been tested at this nucleus, and may be several times off.", "Spin–orbit coupling is left out, which can move the gradients at and beside Ir and Pt. In our tests it moved some heavy elements' by next to nothing, and Bi's in Bi₂Se₃ by over half.", "The gradients are those of the magnetic state, whose order, uneven filling of the orbitals or slight distortion can give a site a gradient or an asymmetry that the structure's symmetry forbids.", "The remaining notes are on the crystal's structure and ground state.", "r²SCAN puts the magnetic metals Cr, Fe and Co too low in energy beside many of their compounds, so one that has been made can seem unstable, most of all where that element is among its competing phases.", "The magnetic orders were compared without spin–orbit coupling, which is strong on Ir, and can change which is lowest.", "r²SCAN can give a metal moments that are too large, or that the real one lacks, and can choose the wrong order."], "structure": {"cell": {"a": 5.072, "c": 7.14}, "sites": [["Co", "1a", 0, 0, 0], ["Co", "1c", 0.5, 0.5, 0], ["Co", "2e", 0, 0.5, 0.5], ["Co", "2f", 0, 0.5, 0], ["Co", "8r", 0.2492, 0.2492, 0.2393], ["Ir", "1b", 0, 0, 0.5], ["Pt", "1d", 0.5, 0.5, 0.5]], "relaxed_in": "r²SCAN", "starting_structure": "a calculated one from the Alexandria database"}, "values": {"sites": {"Ir": {"isomer_shift_mm_per_s": 0.81, "quadrupole_splitting_mm_per_s": -0.12, "Vzz_1e21_V_per_m2": -0.78, "asymmetry": 0, "Vzz_axis": "along c", "contact_hyperfine_field_T": null}}}, "ground_state": {"method": "r²SCAN", "program": "dft", "energy_above_hull_meV_per_atom": 25, "magnetic_order": "ferromagnetic"}, "notes_on_the_results": {"notes": ["The parameters are for atoms at rest. Velocities are for the γ ray of 73 keV. The splitting has the sign of eQVzz, for the ground level's tabulated quadrupole moment Q of +751 mb (Stone, IAEA, INDC(NDS)-0833, 2021).", "At Ir, a coarser mesh of k-points changes the quadrupole splitting by 0.01 mm/s.", "At Ir the calculation gives a contact hyperfine field of −97.6 T, counted as positive along the crystal's net spin moment.", "By Löwdin's projections in the DFT code, Ir's d orbitals hold 8.18 electrons, and dxy + dx²−y² − (dxz + dyz)/2 − dz² is 0.00, with z along the axis of Vzz. These counts move charge from anions to cations, so they compare only between sites with like neighbours, and to about 0.03 electron. A positive imbalance makes Vzz more positive, but uneven p orbitals, which aren't counted, often outweigh it.", "The isomer shift is against Ir metal, from the density at the nucleus by a straight line that is fitted to the measured shifts of 7 sites. So few sites make the known error itself unsure, and five of them are complex ions, which we calculated in salts of our own choice."]}, "run_times": {"this_property": ["r²SCAN single point with electric field gradients (16 atoms, 972 k-points, spin-polarised): 1.8 min on 16 vCPUs (Intel Xeon).", "r²SCAN single point with electric field gradients on a coarser k-mesh as a check (16 atoms, 490 k-points, spin-polarised): 2.2 min on 4 vCPUs (Intel Xeon).", "r²SCAN single point (16 atoms, 1,210 k-points, spin-polarised): 82 s on 16 vCPUs (AMD EPYC).", "Together these used 60 vCPU-minutes."]}}